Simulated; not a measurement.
{"formula": "V3AuC", "space_group": "Pm-3m", "property": "plasma frequency and Fermi velocity", "method": {"name": "r²SCAN", "program": "The DFT code and BoltzTraP2 26.3.1", "known_error": "In our tests on 28 metals, its plasma frequencies missed the measured ones by 13% in the median and were mostly too high, most of all in the magnets Fe and FeSn, at 1.7 and 2.6 times the measured."}, "notes": ["BoltzTraP2 interpolated the bands from 160 irreducible k-points. The sums over the Fermi surface are at 300 K, without spin–orbit coupling, averaged over magnetic domains. The plasma frequency is Drude's, unscreened. All electrons are taken to have one mean free path λ, which isn't calculated. Correlations that make electrons heavier are left out.", "These are the figures of the magnetic order that is given, and can change much with that order.", "The remaining notes are on the crystal's structure and ground state.", "r²SCAN can give a metal moments that are too large, or that the real one lacks, and can choose the wrong order."], "caution": "The crystal's structure or ground state is in some doubt; see the notes after the results.", "structure": {"cell": {"a": 4.013}, "sites": [["V", "3c", 0, 0.5, 0.5], ["Au", "1a", 0, 0, 0], ["C", "1b", 0.5, 0.5, 0.5]], "relaxed_in": "r²SCAN", "starting_structure": "a calculated one from the Alexandria database"}, "values": {"plasma_frequency_eV": 1.61, "rms_fermi_velocity_1e5_m_per_s": 2.04, "resistivity_times_mean_free_path_1e-16_ohm_m2": 41.6}, "ground_state": {"method": "r²SCAN", "program": "dft", "energy_above_hull_meV_per_atom": 23, "magnetic_order": "antiferromagnetic"}, "notes_on_the_results": {"notes": ["On their own k-mesh, these sums have 0.31 states per eV and atom at the Fermi level.", "The remaining notes are on the crystal's structure and ground state.", "In its magnetic order, a distortion shifts atoms by up to 0.01 Å, which is averaged out in the structure that is given."]}, "run_times": {"this_property": ["r²SCAN single point with band energies, 3 runs (10 atoms, 864 k-points, spin-polarised): from 28 s (bands at 65 k-points) to 45 s (bands at 320 k-points) on 16 vCPUs (AMD EPYC), summing to 1.9 min.", "BoltzTraP2, band interpolation and Boltzmann transport, 2 runs (10 atoms, 12 bands): 5 s (65 irreducible k-points) and 5 s (160 irreducible k-points) on 4 vCPUs (AMD EPYC).", "Together these used 32 vCPU-minutes."]}}